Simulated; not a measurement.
{"formula": "WFe4Pt5", "space_group": "P4/mmm", "property": "orbital make-up of the electronic states", "method": {"name": "r²SCAN, with Löwdin's projections of the states", "program": "our DFT code", "known_error": "In our tests on 61 crystals, our DFT code and VASP agreed within 0.05 eV on a centre and 1 point on a share nine times in ten, but another choice of orbitals often changes a share by 10 to 60% of itself, and typically moves a centre by 0.1 eV, or by 0.3 for an early metal's d and 0.7 for a metal's p."}, "notes": ["Our DFT code projects the states on free atoms' orbitals, made orthogonal by Löwdin's method, and our own script averages over energy, so counts and shares are approximate.", "A shell's centre is the mean energy of the middle 80% of its filled states, over all its element's atoms, and its marks are the means around their 10% and 90% points. Its count includes its share of the bonds, so a formally empty shell has one too.", "Energies are from the Fermi level, and states are counted down to −12 eV, or −17 for W 5d. A shell may have gaps between its marks, so its centre is a mean and needn't be a level. Weight in a distant band can pull a mark far out, and the centre too.", "Densities of states are of both spins, and are converged to about 5%, except beside narrow peaks and in dips. Those at the Fermi level are averaged over about 0.1 eV, so beside a steep edge they take in its tail.", "The rest of the states lies in shells that aren't named, such as most elements' outer s, or in no orbital, as between the atoms. Most metals' empty p shells aren't projected on, so their neighbours' counts and shares take in part of that weight.", "These states are calculated without spin–orbit coupling, which would split Pt 5d and W 5d.", "The remaining notes are on the crystal's structure and ground state.", "r²SCAN puts the magnetic metals Cr, Fe and Co too low in energy beside many of their compounds, so one that has been made can seem unstable, most of all where that element is among its competing phases.", "r²SCAN can give a metal moments that are too large, or that the real one lacks, and can choose the wrong order."], "caution": "The crystal's structure or ground state is in some doubt; see the notes after the results.", "values": {"filled_shells": {"W 5d": {"electrons_per_atom": 4.9, "centre_eV": -3.37, "lower_mark_eV": -6.7, "upper_mark_eV": -0.7}, "Fe 3d": {"electrons_per_atom": 6.5, "centre_eV": -3.3, "lower_mark_eV": -5.6, "upper_mark_eV": -0.8}, "Pt 5d": {"electrons_per_atom": 9.0, "centre_eV": -4.01, "lower_mark_eV": -6.3, "upper_mark_eV": -1.6}}, "states_at_the_fermi_level_per_eV_per_atom": 0.57, "mean_states_per_eV_per_atom_in_ranges_from_the_fermi_level": {"−1.5 to 0 eV": 0.8, "−0.3 to 0 eV": 0.63, "0 to 0.3 eV": 0.54, "0 to 1.5 eV": 0.82}, "shares_at_the_fermi_level_percent": {"Fe 3d": 51, "Pt 5d": 20, "W 5d": 13, "the rest": 16}, "states_at_the_fermi_level_per_eV_per_atom_of_its_element": {"W 5d": 0.75, "Fe 3d": 0.72, "Pt 5d": 0.23}}, "structure": {"cell": {"a": 2.735, "c": 18.991}, "sites": [["W", "1a", 0, 0, 0], ["Fe", "2g", 0, 0, 0.2063], ["Fe", "2g", 0, 0, 0.402], ["Pt", "1d", 0.5, 0.5, 0.5], ["Pt", "2h", 0.5, 0.5, 0.1045], ["Pt", "2h", 0.5, 0.5, 0.304]], "relaxed_in": "r²SCAN", "starting_structure": "a calculated one from the Alexandria database"}, "ground_state": {"method": "r²SCAN", "program": "our DFT code", "energy_above_hull_meV_per_atom": 11, "magnetic_order": "antiferromagnetic", "kind_of_order_is_decided_in_this_method": false}, "notes_on_the_results": {"notes": ["Within 1.5 eV of the Fermi level the density of states, per eV and atom and averaged over about 0.1 eV, is highest (1.23) at +1.40 eV. Within 1.5 eV of the Fermi level it is lowest (0.50) at +0.35 eV.", "The remaining notes are on the crystal's structure and ground state.", "The magnetic order is undecided, since the lowest states are too close to rank with confidence."]}, "run_times": {"this_property": ["Our DFT code, r²SCAN single point with density of states (20 atoms, 507 k-points, 1,728-point k-mesh for the density of states, spin-polarised): 79 s on 16 vCPUs (AMD EPYC)."]}}